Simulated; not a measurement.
{"material": "amorphous SiO₂/largely crystalline HfO₂ with an oxide layer of 50% Ba and 50% Po", "family": "dipole layers between amorphous silica and largely crystalline hafnia", "design": {"dopant": "Ba", "codopant": "Po", "share": 50}, "added_cations_1e14_per_cm2": {"Ba": 3.63, "Po": 3.63}, "method": "Learned potentials made this structure. NEP89 quenched the two films, and PET-MAD relaxed them, and then, with every mass set to 25 u, melted the middle of the stack at 5000 K, held it at 3200 K for 4.5 ps, cooled it to 1400 K in 9 ps and then to 100 K, and relaxed it. r²SCAN at 500 eV (PAW, Γ point, dipole correction) then relaxed it for up to 12 steps, towards 0.12 eV/Å. Atoms tagged 0 stayed where the potentials put them, and those tagged 2 moved as one body. The undoped stacks' and crystalline oxides' values were calculated beforehand in the DFT code, with the same PAW files. A threshold shift is the vacuum step of a blank, which is the same stack with a layer of HfO₂, less this stack's.", "check_against_measurements": "This method missed its check: for six elements, differences between mean shifts were 0.32 V off, where 0.25 was allowed and predicting no change gives 0.44. That supports a large change's direction, and not its size. The other quantities are unchecked. No measured shift was compared for Ba. No measured shift was compared for Po.", "limits": "There is no silicon channel, gate metal or fixed charge, and the layer was put at the interface by hand. The potentials have no explicit long-range electrostatics. PET-MAD's energies favour large dipoles more than r²SCAN's do, so it probably exaggerates differences between layers. The slab's free faces can set its gap. The melt's height is fixed by an assumed volume for each oxide, which the added thickness mostly repeats.", "note": "This is one small glass. Its step scatters from glass to glass by 0.6 to 1.2 V, depending on the layer, so only the mean of many is a prediction. A state's shares are as the DFT code divides it among the atoms, and another division would give other shares.", "zero_of_the_shifts": "The blank only adds HfO₂ to HfO₂, which should shift nothing, yet its vacuum step lies 0.26 ± 0.05 V from that of the stack with no layer, for an unknown cause. So the zero of these shifts is unsure by about that much, and those from the blank were mostly more negative than the measured ones.", "threshold_shift_of_all_cells_V": {"mean": -1.152, "standard_error": 0.073, "cells": 127, "mean_from_the_stack_with_no_layer": -0.888}, "r2SCAN": {"vacuum_step_hafnia_less_silica_eV": 0.104, "slab_gap_eV": 3.04, "highest_filled_state_shares": {"O": 0.85, "Si": 0.0, "Hf": 0.04, "Ba": 0.01, "Po": 0.1}, "lowest_empty_state_shares": {"O": 0.46, "Si": 0.04, "Hf": 0.0, "Ba": 0.01, "Po": 0.48}, "threshold_shift_V": -1.663, "largest_force_left_eV_per_angstrom": 0.135, "dopants": {"Ba": {"effective_coordination_number": 6.84, "oxygen_bond_angstrom": 2.772, "share_of_its_oxygens_on_Si": 0.38, "share_of_its_oxygens_on_Hf": 0.54}, "Po": {"effective_coordination_number": 3.76, "oxygen_bond_angstrom": 2.072, "share_of_its_oxygens_on_Si": 0.35, "share_of_its_oxygens_on_Hf": 0.47}}, "Si_O_Si_bridges": 44, "oxygens_on_one_Si": 8, "O_O_bonds": 0}, "structure_from_the_learned_potentials": {"cell_angstrom": [10.5, 10.5, 29.0], "elements": "O O Si O O O O Si Si O O Si O O O Si O O Si Si Si O O Si O O O Si O O Si Si O O O O O Si Si O O O Si Si O O Si O O Si O O O O O O O O O Si O Si Si O O O O Si Si O O Si O Hf O Hf O Hf Hf O O Hf Hf O O O O Hf O O O O O O O Hf O Hf O Hf O Hf O O Hf O O Hf O O O Hf O Hf O O O O O Hf O O O Hf O O O O Hf Hf O Hf Hf Hf O O O Hf O O O O O Hf O O O O O O O Ba Ba O Po O O O O Ba Po Ba Po Po", "tags": "01110100010100111001001000001100110001001010111011101010000110101111011111221112112122221122211211111212211122222222111112111212122112122221122211111111111111111111", "positions_angstrom": [[2.293, 9.936, 6.993], [8.074, 0.725, 9.491], [4.393, 8.333, 11.331], [2.706, 5.286, 10.772], [10.026, 10.475, 7.198], [9.796, 8.626, 11.001], [7.614, 9.796, 5.889], [3.198, 8.731, 6.399], [0.568, 2.601, 8.466], [7.671, 9.36, 11.913], [9.346, 1.275, 5.101], [6.34, 10.238, 12.062], [1.461, 1.271, 8.474], [9.196, 4.045, 5.233], [3.924, 1.56, 13.392], [6.291, 6.574, 9.59], [1.064, 6.869, 18.322], [6.15, 9.936, 8.045], [1.002, 10.329, 7.892], [5.818, 3.692, 10.911], [3.392, 6.002, 7.275], [3.493, 7.612, 7.551], [6.36, 7.984, 16.525], [0.441, 7.893, 5.598], [5.853, 1.203, 6.083], [0.282, 7.858, 7.24], [1.754, 5.787, 7.341], [6.083, 5.442, 6.54], [7.705, 7.228, 10.126], [5.817, 0.336, 10.616], [0.398, 6.431, 8.05], [9.341, 2.633, 6.022], [8.626, 6.989, 12.672], [4.33, 3.278, 10.298], [2.081, 8.043, 5.326], [0.166, 2.857, 6.924], [4.703, 9.292, 5.917], [3.122, 4.21, 9.63], [6.062, 10.117, 6.428], [10.09, 9.16, 5.017], [6.466, 0.959, 13.112], [6.029, 2.026, 8.544], [2.502, 6.31, 12.038], [9.2, 10.286, 5.793], [1.004, 9.342, 9.261], [1.699, 3.579, 9.16], [10.104, 2.486, 12.786], [9.614, 5.577, 7.455], [9.309, 1.645, 11.638], [5.433, 2.176, 13.569], [9.732, 2.752, 9.352], [6.267, 6.156, 7.983], [3.944, 7.05, 12.213], [4.55, 5.86, 6.074], [3.326, 9.401, 10.794], [10.116, 6.56, 5.086], [7.469, 5.895, 5.767], [5.995, 3.833, 6.544], [8.076, 2.392, 7.002], [6.487, 0.575, 9.166], [5.237, 9.151, 12.481], [9.087, 5.544, 5.878], [8.587, 2.069, 10.26], [3.85, 4.76, 8.244], [1.141, 2.038, 12.965], [5.949, 4.701, 17.444], [5.208, 7.703, 10.04], [0.661, 8.148, 10.315], [6.465, 2.39, 7.026], [6.038, 5.246, 10.509], [0.381, 6.705, 9.589], [8.378, 7.992, 11.405], [6.389, 4.863, 20.298], [9.306, 3.264, 18.24], [4.557, 0.537, 21.973], [8.049, 1.799, 23.552], [10.031, 1.784, 19.551], [0.834, 5.544, 19.781], [2.491, 3.048, 18.492], [6.295, 2.95, 23.981], [1.52, 7.564, 11.568], [6.41, 9.372, 17.916], [9.795, 4.384, 22.45], [2.636, 1.94, 20.36], [4.556, 5.787, 21.968], [9.802, 0.508, 23.926], [1.045, 0.542, 21.969], [4.551, 7.046, 23.55], [6.21, 0.634, 16.985], [9.321, 7.829, 16.703], [9.804, 8.2, 23.979], [8.052, 8.515, 22.166], [4.554, 8.514, 22.161], [7.55, 2.37, 18.952], [8.402, 10.049, 18.208], [4.55, 1.799, 23.552], [10.462, 2.162, 16.85], [7.816, 6.556, 16.64], [7.548, 7.563, 18.801], [9.789, 8.427, 18.584], [6.302, 10.339, 20.07], [1.046, 1.8, 23.551], [5.597, 2.658, 15.084], [1.046, 3.266, 22.16], [1.048, 7.05, 23.546], [2.813, 9.849, 20.381], [4.702, 2.677, 18.832], [6.24, 2.645, 17.085], [6.305, 0.509, 23.924], [4.548, 3.261, 22.158], [2.798, 5.757, 23.912], [9.802, 9.636, 22.453], [8.044, 5.792, 21.969], [2.797, 4.38, 22.447], [8.046, 3.265, 22.162], [1.04, 5.79, 21.966], [8.097, 2.986, 16.558], [2.79, 4.674, 19.98], [9.837, 7.039, 20.095], [8.229, 0.718, 19.867], [4.295, 6.61, 18.36], [2.799, 8.197, 23.978], [2.219, 9.826, 13.402], [4.233, 0.73, 19.788], [9.629, 4.481, 20.312], [6.299, 5.757, 23.925], [4.443, 9.751, 18.302], [6.299, 8.199, 23.983], [4.84, 4.853, 19.08], [6.304, 9.632, 22.455], [8.057, 0.542, 21.971], [1.135, 0.507, 19.801], [8.104, 5.969, 19.886], [6.297, 4.384, 22.452], [8.607, 5.226, 18.052], [9.796, 2.951, 23.979], [2.799, 0.508, 23.92], [8.05, 7.047, 23.554], [2.798, 2.948, 23.977], [0.289, 10.367, 15.279], [9.799, 9.827, 20.362], [1.051, 8.516, 22.156], [9.795, 5.758, 23.922], [2.802, 9.632, 22.452], [0.74, 4.087, 18.357], [9.414, 5.632, 15.089], [9.303, 2.276, 14.2], [2.419, 1.096, 18.137], [10.022, 4.098, 12.618], [3.17, 3.932, 16.891], [7.278, 3.007, 10.568], [0.455, 7.987, 14.438], [4.402, 6.094, 15.551], [5.676, 3.443, 12.528], [2.595, 0.609, 12.013], [2.796, 8.149, 16.324], [2.09, 5.793, 13.488], [0.9, 9.549, 18.35], [6.869, 5.917, 14.927], [3.028, 0.237, 15.777], [9.221, 0.945, 15.807], [1.101, 4.041, 15.139], [2.831, 8.119, 18.328], [8.22, 5.12, 13.564]]}, "structure_after_r2SCAN": {"cell_angstrom": [10.5, 10.5, 29.0], "elements": "O O Si O O O O Si Si O O Si O O O Si O O Si Si Si O O Si O O O Si O O Si Si O O O O O Si Si O O O Si Si O O Si O O Si O O O O O O O O O Si O Si Si O O O O Si Si O O Si O Hf O Hf O Hf Hf O O Hf Hf O O O O Hf O O O O O O O Hf O Hf O Hf O Hf O O Hf O O Hf O O O Hf O Hf O O O O O Hf O O O Hf O O O O Hf Hf O Hf Hf Hf O O O Hf O O O O O Hf O O O O O O O Ba Ba O Po O O O O Ba Po Ba Po Po", "tags": "01110100010100111001001000001100110001001010111011101010000110101111011111221112112122221122211211111212211122222222111112111212122112122221122211111111111111111111", "positions_angstrom": [[2.293, 9.936, 6.993], [8.077, 0.723, 9.447], [4.35, 8.366, 11.28], [2.7, 5.32, 10.708], [10.026, 10.475, 7.198], [9.757, 8.698, 10.952], [7.614, 9.796, 5.889], [3.198, 8.731, 6.399], [0.568, 2.601, 8.466], [7.652, 9.417, 11.91], [9.346, 1.275, 5.101], [6.296, 10.256, 12.059], [1.461, 1.271, 8.474], [9.196, 4.045, 5.233], [3.869, 1.45, 12.87], [6.278, 6.606, 9.573], [0.642, 6.969, 17.912], [6.15, 9.936, 8.045], [1.002, 10.329, 7.892], [5.829, 3.703, 10.837], [3.392, 6.002, 7.275], [3.493, 7.612, 7.551], [6.009, 8.071, 16.053], [0.441, 7.893, 5.598], [5.853, 1.203, 6.083], [0.282, 7.858, 7.24], [1.754, 5.787, 7.341], [6.083, 5.442, 6.54], [7.664, 7.349, 10.027], [5.813, 0.358, 10.604], [0.398, 6.431, 8.05], [9.341, 2.633, 6.022], [8.558, 6.987, 12.525], [4.338, 3.291, 10.24], [2.081, 8.043, 5.326], [0.166, 2.857, 6.924], [4.703, 9.292, 5.917], [3.118, 4.21, 9.615], [6.062, 10.117, 6.428], [10.09, 9.16, 5.017], [6.398, 0.982, 13.116], [6.029, 2.026, 8.544], [2.445, 6.334, 11.967], [9.2, 10.286, 5.793], [0.999, 9.354, 9.247], [1.699, 3.571, 9.154], [10.128, 2.639, 12.598], [9.614, 5.577, 7.455], [9.373, 1.63, 11.542], [5.243, 2.159, 13.37], [9.711, 2.776, 9.296], [6.267, 6.156, 7.983], [3.873, 7.092, 12.173], [4.55, 5.86, 6.074], [3.347, 9.461, 10.685], [10.116, 6.56, 5.086], [7.469, 5.895, 5.767], [5.995, 3.833, 6.544], [8.076, 2.392, 7.002], [6.486, 0.574, 9.163], [5.217, 9.135, 12.439], [9.087, 5.544, 5.878], [8.591, 2.067, 10.213], [3.85, 4.76, 8.244], [1.155, 2.174, 12.831], [5.628, 4.8, 17.028], [5.148, 7.682, 10.007], [0.6, 8.163, 10.282], [6.465, 2.39, 7.026], [6.084, 5.264, 10.482], [0.303, 6.716, 9.578], [8.334, 8.057, 11.342], [5.93, 4.947, 19.835], [8.912, 3.336, 17.872], [4.105, 0.617, 21.538], [7.597, 1.879, 23.117], [9.593, 1.86, 19.196], [0.379, 5.661, 19.376], [2.109, 3.158, 18.28], [5.843, 3.03, 23.546], [1.493, 7.594, 11.496], [5.999, 9.406, 17.503], [9.344, 4.465, 22.015], [2.222, 2.014, 20.013], [4.105, 5.867, 21.533], [9.35, 0.588, 23.491], [0.594, 0.622, 21.534], [4.099, 7.126, 23.114], [5.817, 0.684, 16.606], [8.953, 7.954, 16.293], [9.353, 8.28, 23.544], [7.601, 8.595, 21.731], [4.102, 8.594, 21.726], [7.143, 2.449, 18.573], [7.979, 10.116, 17.791], [4.098, 1.879, 23.117], [10.077, 2.184, 16.558], [7.496, 6.64, 16.25], [7.141, 7.628, 18.345], [9.391, 8.507, 18.201], [5.87, 10.385, 19.641], [0.595, 1.88, 23.116], [5.053, 2.65, 14.866], [0.594, 3.346, 21.724], [0.597, 7.13, 23.111], [2.375, 9.914, 19.927], [4.332, 2.682, 18.482], [5.871, 2.702, 16.808], [5.854, 0.589, 23.489], [4.097, 3.341, 21.722], [2.347, 5.837, 23.476], [9.35, 9.717, 22.018], [7.593, 5.872, 21.534], [2.346, 4.46, 22.012], [7.595, 3.345, 21.726], [0.589, 5.87, 21.531], [7.708, 3.029, 16.172], [2.339, 4.795, 19.663], [9.38, 7.123, 19.7], [7.802, 0.777, 19.453], [4.011, 6.855, 18.005], [2.348, 8.277, 23.542], [2.026, 9.856, 13.138], [3.845, 0.805, 19.39], [9.182, 4.559, 19.872], [5.848, 5.837, 23.49], [4.007, 9.823, 17.867], [5.848, 8.279, 23.548], [4.382, 5.016, 18.549], [5.853, 9.712, 22.02], [7.605, 0.622, 21.536], [0.701, 0.587, 19.384], [7.638, 6.026, 19.467], [5.846, 4.464, 22.017], [8.243, 5.308, 17.645], [9.345, 3.031, 23.544], [2.348, 0.588, 23.485], [7.599, 7.127, 23.118], [2.346, 3.029, 23.542], [-0.02, 10.515, 14.858], [9.374, 9.896, 19.922], [0.6, 8.597, 21.72], [9.344, 5.838, 23.486], [2.351, 9.713, 22.017], [0.358, 4.158, 17.959], [9.252, 5.641, 14.876], [9.222, 2.552, 13.968], [2.006, 1.236, 17.752], [9.991, 4.215, 12.282], [2.955, 4.312, 16.902], [7.292, 3.013, 10.522], [0.261, 8.076, 14.285], [4.187, 6.298, 15.145], [5.656, 3.449, 12.436], [2.369, 0.611, 11.745], [2.438, 8.279, 15.957], [2.006, 5.792, 13.387], [0.502, 9.637, 17.924], [6.675, 5.929, 14.511], [2.778, 0.365, 15.464], [8.912, 1.055, 15.393], [0.909, 4.182, 15.102], [2.434, 8.253, 17.962], [8.148, 5.097, 13.334]]}, "run_times": ["melt and quench of 2 cells with the learned potential PET-MAD, 64 runs (164 atoms): 2,503 to 6,316 s each on 4 vCPUs (AMD EPYC, Intel Xeon).", "r²SCAN relaxation, 127 runs (164 atoms): 469 to 2,619 s each on 16 vCPUs (AMD EPYC, Intel Xeon).", "HSE06 single point, 4 runs (164 atoms): 750 to 1,124 s each on 16 vCPUs (AMD EPYC, Intel Xeon)."]}